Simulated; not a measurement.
{"formula": "BiAsS3", "space_group": "Pnma", "property": "electronic permittivity and Born charges", "method": {"name": "HSE06 perturbation theory, with the ions held, on the structure from r²SCAN+rVV10", "program": "dft", "known_error": "In our tests of HSE06 on 19 crystals without moments, the electronic permittivity was typically 2% from the measured one, and at worst 35% too low."}, "notes": ["Those differ slightly, which adds to the error of any difference between the runs, and can by itself fail a check.", "The indices and the reflectance, at normal incidence, hold well below the gap and above the vibrations, and the polarisability is by Clausius and Mossotti's relation. A single permittivity is a mean over directions, and the single index and the reflectance follow from the mean electronic permittivity. The principal indices are listed lowest first, and the birefringence is their spread.", "Tensors have x along a and y in the plane of a and b, and a Born tensor is that of the atom at its site's listed position, with a row for each direction of the field. An element's sites are numbered in the structure's order.", "The remaining notes are on the crystal's structure and ground state.", "The ground state's two gaps alone don't show whether spin–orbit coupling has inverted the bands.", "Without spin–orbit coupling, the gap in r²SCAN+rVV10 of a compound of Pb, Bi or Po can be far wider than the real one, as it is in PbTe and Bi₂Te₃.", "With spin–orbit coupling a gap in r²SCAN+rVV10 is usually too narrow, unless the bands are inverted, so it needn't be nearer the real one than the gap without."], "caution": "Some of these results are doubtful; see the notes after them.", "structure": {"cell": {"a": 7.889, "b": 9.791, "c": 6.417}, "sites": [["Bi", "4a", 0, 0, 0], ["As", "4c", 0.0192, 0.25, 0.483], ["S", "4c", 0.1103, 0.25, 0.8186], ["S", "8d", 0.1764, 0.0733, 0.3614]], "relaxed_in": "r²SCAN+rVV10", "starting_structure": "a calculated one from the Alexandria database"}, "values": {"electronic_permittivity": 10.1, "refractive_index": 3.18, "principal_refractive_indices": [3.156, 3.173, 3.209], "birefringence": 0.053, "reflectance_below_the_gap": 0.272, "electronic_polarisability_Å3_per_formula_unit": 22.3, "electronic_permittivity_tensor": [[9.96, 0, 0], [0, 10.1, 0], [0, 0, 10.3]], "born_charges_e": [{"site": "Bi", "mean": 6.07, "tensor": [[6.95, 0.59, 1.04], [0.72, 5.46, -0.12], [-0.11, -0.16, 5.81]]}, {"site": "As", "mean": 2.13, "tensor": [[0.21, 0, -1.35], [0, 3.26, 0], [-1.22, 0, 2.92]]}, {"site": "S1", "mean": -2.58, "tensor": [[-0.52, 0, 0.47], [0, -4.04, 0], [0.06, 0, -3.17]]}, {"site": "S2", "mean": -2.81, "tensor": [[-3.32, 0.46, -1.33], [1.21, -2.34, -0.85], [-1.24, -0.71, -2.78]]}]}, "ground_state": {"method": "r²SCAN+rVV10", "program": "dft", "energy_above_hull_meV_per_atom": 45, "magnetic_order": "none"}, "notes_on_the_results": {"notes": ["The field's k-mesh was a little too coarse. So HSE06's response is corrected by two thirds of the change that r²SCAN shows from that mesh to a converged one, since HSE06's electronic permittivity changed by about that share in our tests. Uncorrected, the mean electronic permittivity is 9.82.", "Where the gap without exact exchange is narrow or closed, as it is here, HSE06's electronic permittivity can be far off. In our test on PbS, as HSE06 relaxed it, it was 24% too low.", "Spin–orbit coupling more than halves the gap in r²SCAN+rVV10, so these values, which leave it out, may be far off.", "The structure's stability wasn't tested in HSE06. In r²SCAN+rVV10 a vibration at Γ is imaginary, at 41i cm⁻¹.", "The remaining notes are on the crystal's structure and ground state.", "The crystal's relaxation began in space group Pna2_1 with 20 atoms in the primitive cell, and ended within 0.03 Å of the higher symmetry of space group Pnma."]}, "run_times": {"this_property": ["HSE06 single point (20 atoms, 24 k-points): 63 s on 16 vCPUs (Intel Xeon).", "HSE06 DFPT permittivity and Born charges with their ground state (20 atoms, 24 k-points): 23 min on 32 vCPUs (Intel Xeon).", "r²SCAN DFPT permittivity and Born charges with their ground state (20 atoms, 24 k-points): 3.1 min on 16 vCPUs (Intel Xeon).", "r²SCAN DFPT permittivity and Born charges with their ground state (20 atoms, 54 k-points, further k-points of its own for the field's response): 7 s on one H100 GPU.", "Together these used 14 vCPU-hours and 7 s of an H100."]}}